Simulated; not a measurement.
{"formula": "Sn5AsP4", "space_group": "Immm", "property": "Mössbauer parameters", "of": {"nucleus": "119Sn"}, "method": {"name": "r²SCAN", "program": "dft", "known_error": "In our tests its isomer shifts missed 27 measured ones by 0.12 mm/s on average, and its splittings were typically a quarter off, and too large for tin(II)."}, "notes": ["The parameters are for atoms at rest. Velocities are for the γ ray of 23.87 keV. The splitting has the sign of eQVzz, for the excited level's tabulated quadrupole moment Q of −132 mb (Stone, IAEA, INDC(NDS)-0833, 2021). A site's number counts its element's sites in the structure's order.", "The isomer shift is against CaSnO₃ or SnO₂, from the density at the nucleus by a straight line that is fitted to the measured shifts of 27 sites. How well it ranks similar crystals hasn't been tested.", "Spin–orbit coupling is left out, which can move the gradients at and beside Sn. In our tests it moved some heavy elements' by next to nothing, and Bi's in Bi₂Se₃ by over half."], "values": {"sites": {"Sn1": {"isomer_shift_mm_per_s": 2.47, "quadrupole_splitting_mm_per_s": 0.29, "Vzz_1e21_V_per_m2": -3.45, "asymmetry": 0.11, "Vzz_axis": "along b (towards a neighbouring As)"}, "Sn2": {"isomer_shift_mm_per_s": 2.45, "quadrupole_splitting_mm_per_s": -0.02}, "Sn3": {"isomer_shift_mm_per_s": 2.44, "quadrupole_splitting_mm_per_s": -0.08, "Vzz_1e21_V_per_m2": 0.91, "asymmetry": 0.02, "Vzz_axis": "along b (towards a neighbouring P)"}}, "mean_isomer_shift_mm_per_s": 2.45}, "structure": {"cell": {"a": 3.951, "b": 5.581, "c": 19.83}, "sites": [["Sn", "2a", 0, 0, 0], ["Sn", "4i", 0, 0, 0.1988], ["Sn", "4i", 0, 0, 0.3958], ["As", "2d", 0.5, 0, 0.5], ["P", "4j", 0.5, 0, 0.1006], ["P", "4j", 0.5, 0, 0.2987]], "relaxed_in": "r²SCAN", "starting_structure": "a calculated one from the Alexandria database"}, "ground_state": {"method": "r²SCAN", "program": "dft", "energy_above_hull_meV_per_atom": 52, "magnetic_order": "none"}, "notes_on_the_results": {"notes": ["At Sn2, a coarser mesh of k-points changes the quadrupole splitting by 0.01 mm/s.", "So its gradient, in 10²¹ V/m², isn't given as a value: Vzz = +0.27 along b (towards a neighbouring P) and η = 0.78.", "At Sn3, a coarser mesh of k-points changes the quadrupole splitting by 0.01 mm/s.", "By Löwdin's projections, Sn1's valence shell holds 1.54 s and 2.09 p electrons, of which the p orbital along the axis of Vzz holds 0.71 electrons, and the two across it 0.69 each on average; Sn2's valence shell holds 1.54 s and 2.07 p electrons, of which the p orbital along the axis of Vzz holds 0.69 electrons, and the two across it 0.69 each on average; Sn3's valence shell holds 1.53 s and 2.09 p electrons, of which the p orbital along the axis of Vzz holds 0.69 electrons, and the two across it 0.70 each on average. These counts move charge from anions to cations, so they compare only between sites with like neighbours, and to about 0.03 electron. In our tests an imbalance of under 0.2 electron followed the gradient poorly. In a few test crystals an s electron was worth about +3.6 mm/s of shift, and a p electron −0.4."]}, "run_times": {"this_property": ["r²SCAN single point with electric field gradients, 2 runs (10 atoms): 15 s (960 k-points) and 23 s (1,875 k-points) on 16 vCPUs (AMD EPYC).", "r²SCAN single point (10 atoms, 392 k-points): 26 s on 4 vCPUs (AMD EPYC).", "Together these used 12 vCPU-minutes."]}}